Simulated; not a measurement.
{"formula": "MgSiO3", "space_group": "C2/c", "property": "point defect", "of": {"defect": "interstitial Si"}, "method": {"name": "DD-RSH-CAM supercell at one k-point, with the atoms held where r²SCAN left them after a search in PBEsol, and corrected for its size", "program": "VASP 6.6.1, with our DFT code for the band gap and the permittivities, and pydefect 0.10.1 for the correction", "known_error": "This sort of defect wasn't checked systematically, but donors' levels deeper than 0.1 eV were 0.4 eV from measured ones on average, and anion vacancies' 0.2 eV."}, "notes": ["Charges from +4 to −2 were calculated, in a supercell of 80 atoms whose images lie 9.6 Å apart. There, at one mean-value k-point, away from Γ, VASP relaxed 26 defect structures with PBEsol, and then, with r²SCAN, the best at each charge that the defect held. A relaxation stops, often at its first step in the second functional, once it is predicted to gain under 4 meV more in the first or 8 meV in the second, and that gain is counted. One that runs out of steps may have up to 50 meV left. The size correction (after Kumagai and Oba) uses a static permittivity of 6.1 to 8.3 by axis.", "Each charge's spin was chosen at a k-point that splits degenerate levels, and in PBEsol unless another came close there, so a higher one may be the true one. Only its likeliest places were calculated, so a lower one may have been missed. Only the nearest neighbours are listed, so longer bonds may be left out.", "In our tests on nine oxides of Zn, Cd or main-group metals, DD-RSH-CAM's gap was always wider than the measured one, by 0.7 eV on average. So this gap may be too wide, and levels may lie nearer one edge or both than is given.", "The remaining notes are on the crystal's structure and ground state.", "A real form can lie above another if it is made at high pressure or temperature. DFT can also misrank two forms, as r²SCAN puts rutile above anatase, and hcp Co above bcc.", "The gap in r²SCAN is typically 20 to 30% too narrow, by our tests."], "caution": "Some of these results are doubtful; see the notes after them.", "structure": {"cell": {"a": 9.39, "b": 8.818, "c": 4.993, "beta": 102.45}, "sites": [["Mg", "4e", 0, 0.0958, 0.25], ["Mg", "4e", 0, 0.7286, 0.25], ["Si", "8f", 0.2017, 0.4095, 0.2853], ["O", "8f", 0.1211, 0.2656, 0.1322], ["O", "8f", 0.1218, 0.0916, 0.6408], ["O", "8f", 0.1469, 0.4419, 0.5785]], "relaxed_in": "r²SCAN", "starting_structure": "a calculated one from the Materials Project"}, "values": {"host_band_gap_eV": 8.99, "stable_charges": [4, 3, 2, 0, -1, -2], "transition_levels": [{"charges": "+4/+3", "above_valence_band_eV": 4.04, "below_conduction_band_eV": 4.95}, {"charges": "+3/+2", "above_valence_band_eV": 4.96, "below_conduction_band_eV": 4.03}, {"charges": "+2/0", "above_valence_band_eV": 5.95, "below_conduction_band_eV": 3.04}, {"charges": "0/-1", "above_valence_band_eV": 6.68, "below_conduction_band_eV": 2.31}, {"charges": "-1/-2", "above_valence_band_eV": 7.7, "below_conduction_band_eV": 1.29}]}, "ground_state": {"method": "r²SCAN", "program": "our DFT code", "energy_above_hull_meV_per_atom": 9, "magnetic_order": "none"}, "notes_on_the_results": {"notes": ["VASP then ran DD-RSH-CAM on seven of the defect's structures and on the perfect cell, with the atoms held. Those are the states that were stable in r²SCAN or might become so, and the hybrid hasn't tested any other charge. The valence-band top is the perfect cell's highest level, moved by r²SCAN's step from its k-point to the true top, and the gap of 9.0 eV is DD-RSH-CAM's by our DFT code. DD-RSH-CAM's share of exact exchange falls from 100% at short range to 36% at long range, which is the inverse of the crystal's electronic permittivity, and is half way between at 0.3 Å.", "As the Fermi level rises through the gap, the defect's charge goes from +4 to +3, then +2, then 0, then −1, then −2. (+4/+3) lies 4.04 eV above the valence-band top and 4.95 eV below the conduction-band bottom. (+3/+2) lies 4.96 eV above the valence-band top and 4.03 eV below the conduction-band bottom. (+2/0) lies 5.95 eV above the valence-band top and 3.04 eV below the conduction-band bottom. It takes more than one electron at once (negative U), and there the charge +1 lies 0.76 eV higher. (0/−1) lies 6.68 eV above the valence-band top and 2.31 eV below the conduction-band bottom. (−1/−2) lies 7.70 eV above the valence-band top and 1.29 eV below the conduction-band bottom.", "Counting from the valence-band top, the study from r²SCAN's energies, in HSE06's gap of 6.6 eV, has (+4/+3) at 2.32 eV; (+3/+2) at 3.51 eV; (+2/0) at 4.31 eV; (0/−1) at 5.05 eV; (−1/−2) at 6.01 eV. That puts (+4/+3) 4.32 eV, (+3/+2) 3.13 eV, (+2/0) 2.33 eV, (0/−1) 1.58 eV and (−1/−2) 0.63 eV below HSE06's conduction-band bottom.", "At a charge of +2, it has 3 O at 1.67 to 1.94 Å, and one Si atom has moved 1.4 Å away from it. At a charge of +3, with one unpaired electron and 41% of the atoms' spin on one Si, it has 4 O at 1.68 to 1.81 Å, and one Mg atom has moved 1.3 Å away from it. At a charge of 0, it has 2 O at 1.62 to 1.88 Å, and one O atom has moved 1.6 Å off its site. At a charge of +4, it has 4 O at 1.61 to 1.66 Å, and one Mg atom has moved 1.4 Å away from it. At a charge of −1, with one unpaired electron and 55% of the atoms' spin on one Si, it has 1 O at 1.66 Å, and one O atom has moved 2.1 Å off its site.", "At a charge of −1, DD-RSH-CAM leaves a force of 1.0 eV/Å, net of any in the perfect cell, on an atom, so that state might gain up to some tenths of an eV by relaxing.", "The remaining notes are on the crystal's structure and ground state.", "The crystal lies 9 meV per atom above another structure of this formula, a measured one (COD 1548551) in space group P2_1/c."]}, "run_times": {"this_property": ["Our DFT code, r²SCAN DFPT permittivity and Born charges with their ground state (20 atoms, 48 k-points, further k-points of its own for the field's response): 8 s on 16 vCPUs (AMD EPYC).", "Our DFT code, RPA@r²SCAN dielectric matrix at one q-point with its ground state (20 atoms, 2 k-points, 842 empty bands, 150 eV screening cutoff): 16 s on 16 vCPUs (AMD EPYC).", "Our DFT code, DD-RSH-CAM single point (20 atoms, 36 k-points): 36 s on 16 vCPUs (AMD EPYC).", "Our DFT code, DD-RSH-CAM's screened stand-in single point with band energies (20 atoms, 36 k-points, bands at 1 k-point): 83 s on 16 vCPUs (AMD EPYC).", "Our DFT code, r²SCAN single point (20 atoms, 48 k-points): 9 s on 4 vCPUs (AMD EPYC).", "Our DFT code, HSE06 single point with band energies (20 atoms, 36 k-points, bands at 1 k-point): 38 s on 16 vCPUs (AMD EPYC).", "Our DFT code, r²SCAN single point with band energies (20 atoms, 90 k-points, bands at 4 k-points): 12 s on 4 vCPUs (AMD EPYC).", "Our DFT code, r²SCAN DFPT Γ-point phonons, permittivity and Born charges with their ground state (20 atoms, 48 k-points, further k-points of its own for the field's response): 43 s on 16 vCPUs (AMD EPYC).", "pydefect, finite-size charge corrections, 33 runs: 2 to 4 s each on 4 vCPUs (AMD EPYC), summing to 1.7 min.", "Its runs, timed or not, include those on the perfect crystal, and the semilocal search for the defect's structures."]}}